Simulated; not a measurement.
{"formula": "KCdP3O9", "space_group": "P-6c2", "property": "relaxed structure and formation energy", "method": {"name": "r²SCAN", "program": "dft", "known_error": "On oxides and halides in our tests, it missed measured formation enthalpies by 0.07 eV per atom and volumes by 1% on average. Its competing phases and elements may have used any of our builds. Put on one zero, their energies agreed within 0.13 meV per atom in nine of ten, but about one magnetic run in fifty ended in another state."}, "notes": ["A learned potential took the relaxation's first steps, and DFT finished it. No distortion of lower symmetry was looked for, except any that an order of spins or orbitals brings, so the crystal may be unstable against one.", "The hull is built from a list of measured and predicted phases of these elements, in the same method. Most of those were relaxed by a learned potential and then loosely by DFT, which in a few left the potential's cell as it was.", "A label such as O1 counts that element's sites, in the structure's order.", "The formation energy is relative to bcc K, hcp Cd, black P (measured enthalpies usually start from red P or else from white P, which lies higher) and O₂ molecules.", "Our list of phases has no other structure of this formula, so none was compared.", "The relaxed crystal is itself among the listed phases, one from the Materials Project.", "The gap in r²SCAN is typically 20 to 30% too narrow, by our tests."], "structure": {"cell": {"a": 6.789, "c": 10.194}, "sites": [["K", "2a", 0, 0, 0], ["Cd", "2c", "1/3", "2/3", 0], ["P", "6k", 0.4367, 0.062, 0.25], ["O", "6k", 0.4382, 0.299, 0.25], ["O", "12l", 0.0556, 0.3864, 0.1245]], "relaxed_in": "r²SCAN", "before_relaxation": {"source": "a calculated one from the Materials Project", "space_group": "P-6c2", "cell": {"a": 6.902, "c": 10.34}, "sites": [["K", "2a", 0, 0, 0], ["Cd", "2c", "1/3", "2/3", 0], ["P", "6k", 0.4417, 0.0623, 0.25], ["O", "6k", 0.4377, 0.2949, 0.25], ["O", "12l", 0.0547, 0.3927, 0.1249]]}}, "values": {"formation_energy_eV_per_atom": -2.283, "energy_above_hull_meV_per_atom": 0, "cohesive_energy_eV_per_atom": 4.97, "band_gap_eV": 5.06, "gap_is_direct": false, "least_direct_gap_eV": 5.16, "density_g_per_cm3": 3.17, "volume_Å3_per_atom": 14.53, "magnetic_order": "none", "dimensions_of_bonding": 3, "is_polar": false, "nearest_neighbours_Å": {"P–O": 1.49, "Cd–O": 2.28, "K–O": 2.77}, "neighbours": {"K": "6 O at 2.77 Å", "Cd": "6 O at 2.28 Å [CdO₆ octahedron]", "P": "4 O (2 at 1.49 and 2 at 1.60 Å)", "O1": "2 P at 1.60 Å (137° apart)", "O2": "1 P at 1.49 Å, 1 Cd at 2.28 Å (P–O–Cd 136°) and 1 K at 2.77 Å"}, "shortest_distances_of_other_pairs_Å": {"K–Cd": 3.92}, "lowest_mixture_of_other_formulas": [{"formula": "K2CdP4O12", "space_group": "Cc", "share_of_atoms": 0.679, "formation_energy_eV_per_atom": -2.328, "structure_is_by_analogy": true}, {"formula": "CdP2O6", "space_group": "Pbca", "share_of_atoms": 0.321, "formation_energy_eV_per_atom": -2.176, "structure_is_from": "the Materials Project"}], "energy_above_that_mixture_meV_per_atom": -4}, "notes_on_the_results": {"notes": ["Through its 6 O, Cd shares corners with 6 P. Through its 4 O, P shares corners with 2 Cd and 2 P (P–O–P 137°). That count leaves out K.", "No moments survive from a start with parallel spins.", "The band gap is indirect, from M to Γ. The least direct gap lies at Γ."]}, "run_times": {"relaxation_and_ground_state": ["The learned potential PET-MAD, first guess at the structure, which DFT may not use (28 atoms): 17 s on 4 vCPUs (AMD EPYC).", "r²SCAN single point, 2 runs (28 atoms): 44 s (144 k-points) and 52 s (48 k-points, spin-polarised) on 4 vCPUs (Intel Xeon).", "r²SCAN relaxation (28 atoms, 48 k-points, 6 steps): 31 s on 16 vCPUs (Intel Xeon).", "r²SCAN single point with band energies (28 atoms, 48 k-points, bands at 21 k-points): 19 s on 16 vCPUs (Intel Xeon).", "r²SCAN single point with band energies (28 atoms, 48 k-points, bands at 8 k-points): 46 s on 4 vCPUs (Intel Xeon).", "Together these used 24 vCPU-minutes."]}}